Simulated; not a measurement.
{"material": "amorphous Sn₅₀Ga₂₁Al₁₅Zn₁₄ oxide", "family": "amorphous oxide semiconductors", "design": {"base": "Sn", "second": "Zn", "second_percent": 14, "third": "Al", "third_percent": 15, "fourth": "Ga", "fourth_percent": 21}, "nominal_atomic_percent": {"Al": 5.6, "Ga": 7.84, "O": 62.69, "Sn": 18.66, "Zn": 5.22}, "method": "One cell of this glass, which learned potentials quenched from the melt and DFT then relaxed. One cell's values scatter about the glass's. Springs kept the hot anions from pairing. So fast a quench leaves more disorder than a real glass has, and the composition may really crystallise or unmix. VASP then calculated the cells in r²SCAN+rVV10 at one k-point, without spin. A cell counts as relaxed if no force is over 0.15 eV/Å. A learned potential proposes how the ions follow a strain or a field, and directions in which it slides are pinned. That can leave one cell's modulus a fifth too high. The moduli are Voigt's averages, an upper bound. Neighbours are counted within 1.32 times the cation's usual distance to its three nearest anions, and their means are over the cations. The mean bond length averages each kind of bond's median. The formation energy is from the elements' crystals and molecules, whose runs had their own cutoff and k-meshes, with no correction. The electrons' responses are plain r²SCAN's. ε∞ is from our DFT code, by perturbation theory on a 3×3×3 mesh, with the cells as VASP had relaxed them. The ions' part of κ is VASP's, with Born charges from a finite field at one k-point. The spectrum is VASP's, of independent electrons on a 3×3×3 mesh, with the empty bands raised by HSE06's shift. Tauc's line is fitted where α is 30,000 to 200,000 per cm, and no gap is given where it ends well below the cells' lowest transitions. The index is at 633 nm, from our DFT code's ε∞, with that spectrum's dispersion.", "check_against_measurements": {"summary": "Against measurements on dense films and bulk glasses of oxides and oxynitrides, this method's mean error, and its root-mean-square error in a change, were: density 1% low and 5% (45 cases); Young's modulus 18% low and 21% (29 cases); index 1% high and 3% (34 cases); dielectric constant κ 3% low and 37% (76 cases); Tauc gap 13% low and 23% (31 cases, and 1 with no value). Over amorphous materials of all sorts, they were 1% high and 2% for 50 bond lengths, and 1% high and 13% for 53 coordination numbers. No formation energy or thermal conductivity was compared. Those cases had ε∞ from VASP's finite field at one k-point, so the index and κ with our DFT code's ε∞ haven't been compared with measurements.", "properties": {"density": {"bar": "met", "least_change_taken_as_resolved": "12%"}, "Young's modulus": {"bar": "missed, with an error in a change of 21% (23% among films), against a bar of 11% and 64% for predicting no change", "least_change_taken_as_resolved": "26%"}, "refractive index": {"bar": "missed, with an error in a change of 4.1% among films, against a bar of 3.5% and 19% for predicting no change", "least_change_taken_as_resolved": "7%"}, "dielectric constant κ": {"bar": "missed, with an error in a change of 37% (45% among films), against a bar of 15% and 90% for predicting no change", "least_change_taken_as_resolved": "57%"}, "mean bond length": {"bar": "missed, with an error in a change of 2.7% among films, against a bar of 2% and 22% for predicting no change", "least_change_taken_as_resolved": "4%"}, "mean coordination number": {"bar": "missed, with an error in a change of 13% (15% among films), against a bar of 10% and 69% for predicting no change", "least_change_taken_as_resolved": "17%"}}}, "atoms_in_the_cell": {"Al": 6, "Ga": 8, "O": 64, "Sn": 19, "Zn": 5}, "density_g_per_cm3": 5.787, "youngs_modulus_gpa": 120.581, "mean_coordination": 5.211, "mean_bond_length_angstrom": 1.983, "formation_energy_ev_per_atom": -1.987, "static_dielectric_constant": 12.811, "refractive_index": 2.012, "bulk_modulus_gpa": 116.826, "shear_modulus_gpa": 45.4, "electronic_dielectric_constant": 3.896, "hse06_gap_between_levels_at_gamma_ev": 2.642, "failures": [], "structure_from_the_learned_potential": {"cubic_cell_side_angstrom": 10.758, "positions_angstrom": {"Al": [[5.262, 3.364, 6.095], [9.831, 6.529, 3.125], [3.381, 2.123, 4.677], [5.852, 9.988, 6.991], [8.805, 3.403, 3.143], [1.585, 7.732, 6.538]], "Ga": [[9.732, 6.375, 10.144], [6.965, 1.444, 1.623], [2.414, 3.705, 10.059], [0.621, 8.52, 1.067], [7.283, 4.996, 6.861], [1.415, 10.256, 4.093], [9.577, 8.361, 7.481], [4.226, 10.478, 2.732]], "O": [[5.919, 7.234, 4.432], [8.255, 6.245, 5.669], [2.226, 0.819, 8.727], [2.766, 6.833, 5.619], [10.637, 1.987, 7.203], [6.571, 4.197, 5.307], [6.044, 8.67, 1.59], [3.119, 5.782, 2.965], [2.096, 8.636, 7.989], [0.832, 6.66, 10.351], [8.285, 1.697, 3.701], [5.058, 1.728, 5.484], [6.931, 8.621, 7.279], [1.568, 1.089, 1.93], [3.685, 3.853, 5.594], [3.333, 7.471, 0.873], [9.076, 4.575, 10.381], [10.716, 0.81, 0.046], [7.438, 9.328, 10.145], [3.885, 8.723, 3.358], [4.888, 8.717, 9.348], [8.688, 5.178, 2.918], [7.412, 3.23, 1.87], [3.5, 4.932, 0.102], [1.173, 4.459, 6.432], [9.562, 3.598, 4.834], [8.637, 7.944, 3.235], [4.218, 2.538, 3.084], [6.113, 6.05, 7.795], [0.074, 6.99, 7.007], [6.001, 3.458, 7.69], [8.404, 1.665, 9.385], [7.869, 1.311, 6.309], [4.216, 9.528, 6.533], [8.938, 4.445, 7.475], [5.98, 5.645, 2.196], [6.068, 6.323, 10.362], [3.378, 3.539, 8.46], [3.422, 6.318, 8.562], [0.747, 3.39, 9.283], [0.495, 9.633, 2.578], [6.424, 9.89, 5.232], [8.758, 7.188, 8.759], [3.054, 2.238, 0.192], [10.045, 9.886, 8.322], [10.739, 0.722, 4.227], [6.1, 1.063, 0.078], [0.448, 6.967, 2.073], [3.039, 0.379, 4.012], [10.006, 2.674, 2.065], [8.452, 6.722, 0.766], [1.491, 9.372, 5.701], [3.797, 10.465, 0.952], [9.755, 8.928, 0.367], [1.305, 4.092, 1.156], [5.691, 0.507, 8.127], [1.848, 3.211, 3.976], [1.729, 9.244, 10.536], [9.246, 8.965, 5.788], [8.434, 0.105, 1.448], [5.961, 0.477, 2.876], [2.462, 1.479, 6.19], [0.243, 5.978, 4.393], [6.111, 3.767, 10.178]], "Sn": [[6.717, 7.666, 9.004], [7.255, 4.97, 0.732], [2.577, 2.81, 2.118], [9.168, 10.556, 9.906], [10.092, 5.27, 6.038], [2.272, 5.075, 4.739], [10.316, 0.718, 2.166], [8.011, 8.628, 1.372], [7.601, 8.177, 5.14], [4.797, 7.243, 2.351], [3.049, 7.913, 9.613], [4.842, 5.047, 9.145], [2.035, 5.951, 1.219], [6.704, 1.004, 4.684], [9.622, 1.719, 5.531], [2.56, 10.43, 7.137], [6.416, 2.023, 9.109], [1.723, 2.806, 7.499], [2.119, 0.458, 0.006]], "Zn": [[5.433, 9.997, 10.706], [10.388, 3.332, 0.331], [4.233, 8.094, 5.199], [9.55, 2.991, 8.56], [6.849, 5.456, 3.915]]}}, "structure_relaxed_by_dft": {"cubic_cell_side_angstrom": 10.747, "positions_angstrom": {"Al": [[5.254, 3.357, 6.088], [9.823, 6.525, 3.127], [3.374, 2.116, 4.669], [5.845, 9.98, 6.99], [8.796, 3.404, 3.147], [1.585, 7.724, 6.528]], "Ga": [[9.724, 6.363, 10.124], [6.965, 1.443, 1.635], [2.405, 3.714, 10.051], [0.62, 8.508, 1.057], [7.272, 4.981, 6.857], [1.412, 10.239, 4.084], [9.573, 8.362, 7.468], [4.223, 10.459, 2.723]], "O": [[5.912, 7.235, 4.428], [8.241, 6.244, 5.664], [2.24, 0.82, 8.72], [2.765, 6.819, 5.616], [10.631, 1.974, 7.203], [6.567, 4.176, 5.286], [6.03, 8.662, 1.594], [3.113, 5.768, 2.962], [2.1, 8.627, 7.973], [0.838, 6.643, 10.335], [8.262, 1.698, 3.69], [5.039, 1.72, 5.488], [6.923, 8.611, 7.268], [1.576, 1.101, 1.925], [3.681, 3.849, 5.588], [3.319, 7.469, 0.875], [9.061, 4.558, 10.361], [10.705, 0.821, 0.045], [7.421, 9.322, 10.132], [3.862, 8.705, 3.355], [4.878, 8.704, 9.326], [8.685, 5.175, 2.928], [7.407, 3.238, 1.87], [3.511, 4.93, 0.12], [1.171, 4.445, 6.426], [9.546, 3.586, 4.842], [8.629, 7.938, 3.23], [4.239, 2.521, 3.083], [6.094, 6.039, 7.794], [0.077, 6.979, 7.0], [6.017, 3.439, 7.671], [8.392, 1.658, 9.37], [7.847, 1.314, 6.316], [4.216, 9.531, 6.51], [8.932, 4.441, 7.475], [5.967, 5.635, 2.197], [6.048, 6.329, 10.363], [3.386, 3.539, 8.449], [3.397, 6.303, 8.563], [0.74, 3.399, 9.265], [0.495, 9.625, 2.566], [6.435, 9.89, 5.237], [8.743, 7.184, 8.745], [3.065, 2.239, 0.179], [10.043, 9.893, 8.311], [10.721, 0.718, 4.23], [6.091, 1.074, 0.085], [0.444, 6.952, 2.068], [3.037, 0.38, 4.008], [9.999, 2.674, 2.074], [8.438, 6.71, 0.763], [1.485, 9.356, 5.697], [3.792, 10.449, 0.939], [9.738, 8.907, 0.352], [1.309, 4.086, 1.147], [5.665, 0.5, 8.138], [1.86, 3.202, 3.958], [1.719, 9.244, 10.514], [9.246, 8.971, 5.769], [8.432, 0.1, 1.453], [5.96, 0.457, 2.88], [2.456, 1.479, 6.18], [0.248, 5.963, 4.386], [6.104, 3.77, 10.165]], "Sn": [[6.706, 7.658, 8.998], [7.238, 4.967, 0.729], [2.609, 2.814, 2.104], [9.16, 10.547, 9.899], [10.082, 5.262, 6.036], [2.268, 5.065, 4.734], [10.312, 0.725, 2.168], [7.997, 8.616, 1.369], [7.597, 8.176, 5.137], [4.786, 7.233, 2.348], [3.04, 7.909, 9.603], [4.827, 5.047, 9.144], [2.033, 5.945, 1.221], [6.687, 1.015, 4.682], [9.606, 1.708, 5.542], [2.56, 10.423, 7.126], [6.408, 2.021, 9.103], [1.725, 2.802, 7.494], [2.12, 0.462, 0.005]], "Zn": [[5.431, 9.997, 10.679], [10.376, 3.325, 0.335], [4.228, 8.078, 5.198], [9.545, 2.994, 8.566], [6.847, 5.464, 3.919]]}}, "run_times": ["r²SCAN response to a field in our DFT code, 4 runs (99 to 102 atoms): 24 to 31 s each on one H100."]}